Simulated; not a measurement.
{"property": "formation energy and charge levels of a defect in a 2D semiconductor or insulator", "host": "monolayer MoS₂ (2H) under 4% biaxial tension", "formula": "MoS2", "defect": "an adatom of Pd", "symbol": "Pd_ad", "series": ["Adatoms on monolayer MoS₂ under 4% biaxial tension, with what is put in changing", "Pd_ad in monolayer MoS₂, with the biaxial strain changing"], "method": "Plane-wave PAW DFT in our DFT code, on a free-standing monolayer that repeats only in its plane, with no symmetry and no vibrations. r²SCAN+rVV10 made 83 rough relaxations in a cell of 48 sites at one k-point, from different sites, remade bonds, random moves and net spins, and from the lowest neutral shapes among 120 relaxations in a learned potential. The search had no starts from the learned potential PET-MAD. In 3,051 other cases its starts gave a neutral form over 0.1 eV (4% of a typical gap) below the other first starts' in 1.0%, and such a form of another defect in 2.4%. That test covered only neutral states. r²SCAN+rVV10 relaxed the lowest few at each charge in the main cell of 108 sites at Γ, and HSE06, which has no dispersion here, relaxed the lowest few of those, and each charge's shape at the next. r²SCAN+rVV10 also tried HSE06's lowest. rev-vdW-DF2 relaxed only r²SCAN+rVV10's lowest, or failing that HSE06's. Each of these three functionals has its own lattice, which is strained and held. Forces were brought under 0.025 eV/Å. The charges from −2 to +2 were tried. The screened hybrid is a single point on HSE06's structure. It is r²SCAN with a share of exact exchange that follows the sheet's calculated screening, from 5% at short range to 100% at long range. Spin–orbit coupling is only in the values that name it, which are single points with any moment along the normal. Each listed charge's lowest state in the main cell was tested by our DFT code's search for lower electronic states. A charged cell is corrected to a lone defect by our own form of the dielectric-slab correction (after Komsa and others, Phys. Rev. X 4, 031044), with r²SCAN+rVV10's static polarisabilities and the far atoms' potentials.", "lab_check_and_known_error": "This kind missed its lab check for levels, sites and ionisation energies, and passed it for the type of doping. The levels were measured by tunnelling in Mo and W dichalcogenides on substrates, while these sheets are free, and are themselves uncertain by 0.1 to 0.35 eV. With spin–orbit shifts added, HSE06's one-electron levels missed 21 measured depths by 0.30 eV on average (14% of the gap, against a mark of 10%), mostly by being shallower, and ordered 87% of clearly different pairs rightly. Its charge transition levels missed 12 by 0.29 eV (15%), the screened hybrid's by 0.27 (14%), and both ordered only 55% rightly. HSE06 had the measured type of doping in 24 of 26 cases, and the site, shape or spin in 10 of 14, some of them measured on thicker crystals, and two hosts' ionisation energies missed by 3% on average. Before doubtful measurements were set aside those were 25 of 29, 10 of 15 and, for three hosts, 6%. No formation energy was checked against a measurement. In r²SCAN+rVV10, and mostly in Mo and W dichalcogenides, a cell about twice as large moved formation energies and levels by 0.02 eV on average (under 1% of the mean energy or gap), though a shallow carrier's can move by 0.2. In that functional VASP repeated 49 formation energies to 0.02 eV on average (0.7% of their mean size), and 99 levels to under 0.01 eV (0.3% of the gap). In 59 cases from across this kind, a search with three times the starts found an HSE06 state that was over 0.1 eV lower (4% of a typical gap) at 10 of 195 charges, by up to 0.85 eV, though at none in a Mo or W dichalcogenide.", "definitions": "A defect counts as named while its guests stay near their sites and no other atom leaves its own by most of a bond. Other defects of the same atoms, such as swaps, weren't searched in full. Charge transition levels are thermodynamic, between the lowest shapes and spins found at each charge, and include the weakly screened energy of charging a sheet in vacuum. Of the band gaps, only the screened hybrid's and G₀W₀'s have that energy too, so a level just beyond another method's edge (a negative depth) can be inside a free sheet's gap. The screened hybrid's depths can be a few tenths of an eV too large, as its gap is mostly wider than G₀W₀'s and lacks spin–orbit coupling. A substrate or a dielectric would narrow the gap, and make donors and acceptors shallower. A carrier spreads over the cell if its mean weight on the outer half of the atoms is over 60% of that on all. A charge that is only such a carrier isn't counted, and a method that doesn't hold a charge has no value for its levels. A defect that is positive at mid-gap acts as a donor, and one that is negative as an acceptor, while a neutral one may still be a deep trap. There two charges are given where a level lies within 0.1 eV, and a neutral defect's spread carrier counts as given up. The screening length is 2π times the in-plane polarisability. One-electron levels are Kohn–Sham eigenvalues above that method's valence band, aligned by the far atoms with no charge correction. They're among the ten bands on either side of the last filled one, less those that spread over the cell. Without spin or spin–orbit coupling each holds two electrons. HSE06's solid reservoirs have r²SCAN+rVV10's cells, which are scaled to its own minimum unless they hold layers, chains or molecules. In a limit that is rich in one of the host's elements, the monolayer sets the other's, and no further compound is considered. A method in which the monolayer is unstable against its elements has no such limits. Heights count from the bent sheet, and nearest atoms are in Å from the defect's middle, with z along the normal. Moments are Hirshfeld's. A small v is a vacancy.", "notes": ["HSE06 suits metals poorly, so its formation energies that rest on metallic Pd are less sure, though the levels don't rest on that. In HSE06, r²SCAN+rVV10 and rev-vdW-DF2 that metal has a cohesion of about 3.0, 4.4 and 4.0 eV an atom.", "In HSE06 the level to the charge +2 lies well inside the valence band, and isn't listed.", "At the charge -1, r²SCAN+rVV10 didn't hold a further electron at the defect.", "At the charge -2, r²SCAN+rVV10 didn't hold a further electron at the defect.", "In the screened hybrid the charge +1 is stable over less than 0.15 eV, which is within the method's error."], "host_values": {"lattice_constants_Å": {"HSE06": [3.276], "r²SCAN+rVV10": [3.299], "rev-vdW-DF2": [3.297]}, "bonds_in_HSE06_Å": {"Mo–S": [2.42]}, "band_gap_eV": {"HSE06": 1.29, "screened hybrid": 1.76, "r²SCAN+rVV10": 0.88, "rev-vdW-DF2": 0.9, "r²SCAN+rVV10 with spin–orbit coupling": 0.88}, "valence_band_from_the_vacuum_eV": {"HSE06": -6.16, "screened hybrid": -6.36, "r²SCAN+rVV10": -5.9, "rev-vdW-DF2": -5.94, "r²SCAN+rVV10 with spin–orbit coupling": -5.9}, "static_screening_length_in_r²SCAN+rVV10_Å": 46.4, "formation_energy_eV_per_formula_unit": {"HSE06": -2.77, "r²SCAN+rVV10": -2.63, "rev-vdW-DF2": -2.54}}, "formation_energy_when_neutral_eV": {"from fcc Pd": {"HSE06": 1.1, "r²SCAN+rVV10": 1.53, "rev-vdW-DF2": 1.45}}, "energy_released_as_the_free_neutral_atom_joins_the_sheet_eV": {"HSE06": 1.86, "r²SCAN+rVV10": 2.89, "rev-vdW-DF2": 2.57}, "charge_with_the_Fermi_level_at_mid_gap": {"HSE06": "0", "screened hybrid": "0", "r²SCAN+rVV10": "0", "rev-vdW-DF2": "0"}, "charges_stable_within_the_gap": {"HSE06": [0], "screened hybrid": [1, 0]}, "charge_transition_levels": [{"transition": "(+1/0)", "from_the_vacuum_eV": {"HSE06": -6.29, "screened hybrid": -6.27, "r²SCAN+rVV10": -6.14, "rev-vdW-DF2": -6.2, "r²SCAN+rVV10 with spin–orbit coupling": -6.14}, "above_the_valence_band_eV": {"HSE06": -0.13, "screened hybrid": 0.09, "r²SCAN+rVV10": -0.24, "rev-vdW-DF2": -0.26, "r²SCAN+rVV10 with spin–orbit coupling": -0.24}, "below_the_conduction_band_eV": {"HSE06": 1.42, "screened hybrid": 1.66, "r²SCAN+rVV10": 1.12, "rev-vdW-DF2": 1.16, "r²SCAN+rVV10 with spin–orbit coupling": 1.11}}], "agreement_of_the_methods": "HSE06, r²SCAN+rVV10 and rev-vdW-DF2 agree on the sign of the formation energy from the elements, and span 0.43 eV, or 28% of the largest. HSE06, screened hybrid, r²SCAN+rVV10 and rev-vdW-DF2 agree on its charge at mid-gap. From the vacuum, the 4 functionals' (+1/0) levels span 0.15 eV, or 12% of HSE06's gap.", "states": [{"charge": 1, "method": "HSE06", "net_spin_μB": 1, "structure": "One Pd lies 1.29 Å beyond the sheet's outer plane of atoms, in line with a site of Mo along the normal, with 3 S at 2.37 Å and 1 Mo at 2.74 Å.", "largest_moments_μB": ["Pd 0.23", "Mo 0.08", "Mo 0.08", "Mo 0.08", "Mo 0.08", "Mo 0.08", "Mo 0.08"], "Bader_charges_e": ["Pd +0.24"], "one_electron_levels_in_the_gap_eV": {"HSE06": ["0.35: down, empty, 48% on Mo, 34% on S, 18% on Pd"], "r²SCAN+rVV10 with spin–orbit coupling": ["0.10: empty"]}, "charge_correction_eV": 0.77, "nearest_atoms": ["Pd 0.00 0.00 2.85", "S 0.00 2.00 1.57", "S 1.73 -1.00 1.57", "S -1.73 -1.00 1.57", "Mo 0.00 0.00 0.12"]}, {"charge": 0, "method": "HSE06", "net_spin_μB": 0, "structure": "One Pd lies 1.28 Å beyond the sheet's outer plane of atoms, in line with a site of Mo along the normal, with 3 S at 2.35 Å and 1 Mo at 2.74 Å.", "Bader_charges_e": ["Pd +0.16"], "one_electron_levels_in_the_gap_eV": {"HSE06": ["0.08: filled, 55% on Mo, 35% on S, 9% on Pd"], "r²SCAN+rVV10 with spin–orbit coupling": ["0.07 (×2): filled"]}, "nearest_atoms": ["Pd 0.00 0.00 2.84", "S 0.00 1.99 1.59", "S -1.73 -1.00 1.59", "S 1.73 -1.00 1.59", "Mo 0.00 0.00 0.09"]}], "lowest_neutral_shapes_of_the_search": [{"method": "r²SCAN+rVV10, roughly, in the small cell", "above_the_lowest_eV": 0.0, "net_spin_μB": 0, "structure": "One Pd lies 1.24 Å beyond the sheet's outer plane of atoms, in line with a site of Mo along the normal, with 3 S at 2.34 Å and 1 Mo at 2.72 Å."}, {"method": "r²SCAN+rVV10, roughly, in the small cell", "above_the_lowest_eV": 0.39, "net_spin_μB": 0, "structure": "One Pd lies 1.16 Å beyond the sheet's outer plane of atoms, in a hollow, with 3 S at 2.31 Å and 3 Mo at 3.24 and 3.26 (×2) Å."}, {"method": "r²SCAN+rVV10, roughly, in the small cell", "above_the_lowest_eV": 0.84, "net_spin_μB": 0, "structure": "One Pd lies 2.13 Å beyond the sheet's outer plane of atoms, in line with a site of S along the normal, with 1 S at 2.13 Å."}], "run_times": ["r²SCAN+rVV10 single point in our DFT code (48 atoms): 20 s on 4 vCPUs (AMD EPYC).", "r²SCAN+rVV10 rough relaxations of the search, up to eight in turn, in our DFT code, 16 runs (49 atoms): 70 to 1,060 s each on 4 vCPUs (AMD EPYC 9755).", "relaxations with a learned potential, and not DFT (49 atoms): 7 s on one shared H100.", "r²SCAN+rVV10 single point in our DFT code, 4 runs (108 to 109 atoms): 23 to 150 s each on 16 vCPUs (AMD EPYC, AMD EPYC 9755).", "r²SCAN+rVV10 relaxation in our DFT code, 8 runs (109 atoms): 70 to 497 s each on 16 vCPUs (AMD EPYC 9755, Intel Xeon 6975P-C).", "HSE06 single point in our DFT code (108 atoms): 11 s on one H200.", "HSE06 relaxation in our DFT code, 3 runs (109 atoms): 15 to 20 s each on one H100.", "HSE06 search for a lower electronic state in our DFT code, 3 runs (109 atoms): 43 to 67 s each on one H100.", "screened hybrid single point in our DFT code (108 atoms): 22 s on one H200.", "screened hybrid single point with a search for a lower electronic state in our DFT code, 3 runs (109 atoms): 36 to 74 s each on one H100.", "rev-vdW-DF2 single point in our DFT code (108 atoms): 31 s on 16 vCPUs (AMD EPYC).", "rev-vdW-DF2 relaxation with a search for a lower electronic state in our DFT code, 3 runs (109 atoms): 113 to 317 s each on 16 vCPUs (AMD EPYC 9755).", "r²SCAN+rVV10 search for a lower electronic state in our DFT code, 2 runs (109 atoms): 380 to 515 s each on 16 vCPUs (AMD EPYC 9755).", "r²SCAN+rVV10 spin–orbit single point in our DFT code (108 atoms): 16 s on one H200.", "r²SCAN+rVV10 spin–orbit single point with a search for a lower electronic state in our DFT code, 2 runs (109 atoms): 17 to 36 s each on one H100."]}